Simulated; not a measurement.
{"formula": "IrCuSn4", "space_group": "I4/mcm", "property": "relaxed structure and formation energy", "method": {"name": "r²SCAN", "program": "our DFT code", "known_error": "On alloys and other crystals with few anions or none in our tests, it missed measured formation enthalpies by 0.05 eV per atom and volumes by 1.5% on average. Its competing phases and elements may have used any of our builds. Put on one zero, their energies agreed within 0.13 meV per atom in nine of ten, but about one magnetic run in fifty ended in another state."}, "notes": ["A learned potential took the relaxation's first steps, and DFT finished it. No distortion of lower symmetry was looked for, except any that an order of spins or orbitals brings, so the crystal may be unstable against one.", "The values with spin–orbit coupling rest on a further run, with no atom moved. All the others leave it out. In our tests on six compounds, our DFT code and VASP differed by 0.01 eV per atom on average in the coupling's effect on the formation energy.", "The hull is built from a list of measured and predicted phases of these elements, in the same method. Most of those were relaxed by a learned potential and then loosely by DFT, which in a few left the potential's cell as it was.", "In our tests the cohesive energies of 22 transition metals missed by 0.4 eV per atom on average, and a compound carries its elements' errors in proportion.", "The states at the Fermi level are averaged over about 0.1 eV.", "The formation energy is relative to fcc Ir, fcc Cu and grey Sn.", "Our list of phases has no other structure of this formula, so none was compared.", "r²SCAN puts grey tin, the reference for Sn, about 0.1 eV per atom too far below white tin, the metal (against the real difference in Mehl et al., arXiv:2010.07168). So a metal's formation energy can be about 0.1 eV too high for each Sn atom, as our fit to measured intermetallics also finds, with a wide scatter. That changes its energy above the hull only where elemental Sn is a competing phase."], "structure": {"cell": {"a": 6.617, "c": 11.175}, "sites": [["Ir", "4a", 0, 0, 0.25], ["Cu", "4c", 0, 0, 0], ["Sn", "16l", 0.1575, 0.6575, 0.1326]], "relaxed_in": "r²SCAN", "before_relaxation": {"source": "a calculated one from the Alexandria database", "space_group": "I4/mcm", "cell": {"a": 6.685, "c": 11.275}, "sites": [["Ir", "4a", 0, 0, 0.25], ["Cu", "4c", 0, 0, 0], ["Sn", "16l", 0.1575, 0.6575, 0.1329]]}}, "values": {"formation_energy_eV_per_atom": -0.064, "energy_above_hull_meV_per_atom": 85, "cohesive_energy_eV_per_atom": 4.07, "band_gap_eV": 0.0, "states_at_fermi_level_per_eV_per_atom": 0.2, "unenhanced_sommerfeld_coefficient_mJ_per_K2_per_mol_of_atoms": 0.47, "density_g_per_cm3": 9.92, "volume_Å3_per_atom": 20.39, "magnetic_order": "none", "formation_energy_with_spin_orbit_eV_per_atom": -0.054, "band_gap_with_spin_orbit_eV": 0.0, "states_at_fermi_level_with_spin_orbit_per_eV_per_atom": 0.18, "dimensions_of_bonding": 3, "is_polar": false, "nearest_neighbours_Å": {"Ir–Cu": 2.79, "Ir–Sn": 2.82}, "neighbours": {"Ir": "2 Cu at 2.79 Å and 8 Sn at 2.82 Å", "Cu": "2 Ir at 2.79 Å and 8 Sn at 2.90 Å", "Sn": "2 Ir at 2.82 Å, 2 Cu at 2.90 Å and 9 Sn at 2.95 to 3.53 Å"}, "lowest_mixture_of_other_formulas": [{"formula": "IrSn2", "space_group": "Fm-3m", "share_of_atoms": 0.5, "formation_energy_eV_per_atom": -0.298, "structure_is_from": "the Materials Project"}, {"formula": "Sn", "share_of_atoms": 0.333}, {"formula": "Cu", "share_of_atoms": 0.167}], "energy_above_that_mixture_meV_per_atom": 85}, "notes_on_the_results": {"notes": ["No lower state came from starting with parallel spins.", "It has no gap, as the valence and conduction bands overlap, by at least 0.66 eV.", "With spin–orbit coupling it has no gap, as the valence and conduction bands overlap by at least 0.61 eV. Without it there is none, as they overlap by at least 0.66 eV. The two overlaps come from different k-points, so a change in them needn't all be the coupling's."]}, "run_times": {"relaxation_and_ground_state": ["The learned potential PET-MAD, first guess at the structure, which DFT may not use (12 atoms): 13 s on 4 vCPUs (AMD EPYC).", "Our DFT code, r²SCAN single point, 5 runs (12 atoms): from 12 s (128 k-points, light settings) to 24 s (432 k-points) on 4 vCPUs (Intel Xeon), summing to 86 s.", "Our DFT code, r²SCAN relaxation (12 atoms, 200 k-points, 4 steps): 10 s on 16 vCPUs (Intel Xeon).", "Our DFT code, r²SCAN single point with band energies, 2 runs (12 atoms, 200 k-points): 13 s (bands at 90 k-points) and 27 s (bands at 303 k-points) on 16 vCPUs (Intel Xeon).", "Our DFT code, r²SCAN single point with band energies, 2 runs (12 atoms, 200 k-points): 19 s (bands at 10 k-points) and 22 s (bands at 14 k-points) on 4 vCPUs (Intel Xeon).", "Our DFT code, r²SCAN single point with density of states (12 atoms, 75 k-points, 600-point k-mesh for the density of states): 26 s on 4 vCPUs (Intel Xeon).", "Our DFT code, r²SCAN+SOC single point with density of states (12 atoms, 75 k-points, 600-point k-mesh for the density of states): 30 s on 16 vCPUs (Intel Xeon).", "Our DFT code, r²SCAN+SOC single point with band energies (12 atoms, 75 k-points, bands at 11 k-points): 15 s on 16 vCPUs (Intel Xeon).", "Together these used 36 vCPU-minutes."]}}